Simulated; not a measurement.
{"formula": "CrCo14Ni", "space_group": "P4/mmm", "property": "magnetic ground state among collinear orders", "method": {"name": "r²SCAN", "program": "dft", "known_error": "On metals of V to Ni other than oxides and halides in our tests, it told rightly whether a magnet has a net moment or is an antiferromagnet in 82 of 96, made strong magnets' net moments 14% too large on average, and gave moments to 13 of 22 that have no magnetic order. Its competing phases and elements may have used any of our builds. Put on one zero, their energies agreed within 0.13 meV per atom in nine of ten, but about one magnetic run in fifty ended in another state."}, "notes": ["The moments are spins alone, and a site's is that within a sphere whose radius is about 0.4 of its atom's shortest bond.", "A label such as Co1 counts that element's sites, in the structure's order.", "Moments that are too large can reverse the polarisation's sign, as they do in iron.", "r²SCAN puts the magnetic metals Cr, Fe and Co too low in energy beside many of their compounds, so one that has been made can seem unstable, most of all where that element is among its competing phases.", "In our tests r²SCAN made most magnetic metals' net moments too large, a few by over half. A weak moment can be several times too large, and even a large one may not be real."], "caution": "Some of these results are doubtful; see the notes after them.", "structure": {"cell": {"a": 4.976, "c": 7.058}, "sites": [["Cr", "1a", 0, 0, 0], ["Co", "1b", 0, 0, 0.5], ["Co", "1d", 0.5, 0.5, 0.5], ["Co", "2e", 0, 0.5, 0.5], ["Co", "2f", 0, 0.5, 0], ["Co", "8r", 0.2521, 0.2521, 0.2529], ["Ni", "1c", 0.5, 0.5, 0]], "relaxed_in": "r²SCAN", "starting_structure": "a calculated one from the Alexandria database"}, "values": {"magnetic_order": "ferrimagnetic", "kind_of_order_is_decided_in_this_method": true, "net_moment_μB_per_formula_unit": 22.65, "magnetisation_T": 1.51, "site_moments_μB": {"Cr": -2.81, "Co1": 1.99, "Co2": 1.96, "Co3": 1.93, "Co4": 1.8, "Co5": 1.88, "Ni": 0.8}, "spin_polarisation_at_fermi_level_percent": -67, "list_of_orders": [{"order": "the ground state's order (spins opposed in none of the Co2–Co5 pairs at 2.46 Å, none of the Co3–Co5 pairs at 2.47 Å, none of the Co1–Co5 pairs at 2.49 Å and all of the Co4–Cr pairs at 2.50 Å)", "energy_meV_per_magnetic_atom": -10.3}, {"order": "parallel spins", "energy_meV_per_magnetic_atom": 0}, {"order": "spins opposed in none of the Co2–Co5 pairs at 2.46 Å, none of the Co3–Co5 pairs at 2.47 Å, none of the Co1–Co5 pairs at 2.49 Å and half of the Co4–Cr pairs at 2.50 Å", "energy_meV_per_magnetic_atom": 49}, {"order": "spins opposed in all of the Co2–Co5 pairs at 2.46 Å, none of the Co3–Co5 pairs at 2.47 Å, none of the Co1–Co5 pairs at 2.49 Å and all of the Co4–Cr pairs at 2.50 Å", "energy_meV_per_magnetic_atom": 64}]}, "ground_state": {"method": "r²SCAN", "program": "dft", "energy_above_hull_meV_per_atom": 67}, "notes_on_the_results": {"notes": ["By their coarse meshes of k-points, the list's energies can be several meV off.", "The polarisation is averaged over about 0.1 eV, and is negative since it favours the minority spin.", "Spins are parallel out to 2.47 Å, and opposed in all of the Co4–Cr pairs at 2.49 Å and in none of the Co4–Ni pairs at 2.49 Å.", "This is the lowest state found from 88 collinear starts. The list's distances and energies, per Cr or Co or Ni atom, are from rougher runs with fewer k-points, on the structure relaxed from parallel spins. With the two compared states relaxed and with the full k-points, this state lies 13.4 meV per Cr or Co or Ni atom below parallel spins. The list leaves out further states, from +80 up."]}}